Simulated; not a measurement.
{"formula": "Sm(IO3)3", "space_group": "P2_1/c", "property": "point defect", "of": {"defect": "S on O's site", "site": ["O", "4e", 0.3627, 0.6641, 0.0466]}, "method": {"name": "r²SCAN supercell at one k-point, searched from several starting structures in PBEsol, relaxed in VASP, given its energies by single points in our DFT code, corrected for its size, and set against HSE06's band edges", "program": "VASP 6.6.1 for the supercells' structures, with our DFT code for their energies, our DFT code for the band edges and the permittivity, and pydefect 0.10.1 for the correction", "known_error": "This sort of defect wasn't checked systematically, but donors' levels deeper than 0.1 eV were 0.4 eV from measured ones on average, and anion vacancies' 0.6 eV; formation energies were 0.5 eV off for Schottky and Frenkel pairs, nearly all in halides, and a like calculation of neutral oxygen vacancies was 0.8 eV off. All those tests but the oxygen vacancies' had VASP's energies for the supercells, and not our DFT code's. The cells weren't relaxed again in our DFT code, which would usually change the energies only slightly. A capture's relaxation and emission peak are more sensitive to that."}, "notes": ["The remaining notes are on the crystal's structure and ground state.", "Sm is calculated as trivalent, with its 4f electrons held in the core, so their moment and levels are left out. Its PAW file is pslibrary's, regenerated with an added f projector that was set by agreement with VASP.", "Sm's empty 4f level may really lie below the conduction band, and narrow the gap.", "The gap in r²SCAN is usually too narrow, unless a real 4f level lies inside it.", "The ground state's values with spin–orbit coupling are our DFT code's without it, plus the changes that VASP finds in r²SCAN, since our DFT code can't add it with our PAW files that hold 4f electrons in the core."], "caution": "Some of these results are doubtful; see the notes after them.", "structure": {"cell": {"a": 7.205, "b": 8.596, "c": 13.499, "beta": 99.6}, "sites": [["Sm", "4e", 0.1736, 0.2433, 0.1444], ["I", "4e", 0.1692, 0.7061, 0.112], ["I", "4e", 0.2681, 0.0223, 0.8904], ["I", "4e", 0.3282, 0.544, 0.8578], ["O", "4e", 0.0224, 0.5232, 0.3873], ["O", "4e", 0.0283, 0.1691, 0.4864], ["O", "4e", 0.1478, 0.6919, 0.825], ["O", "4e", 0.1586, 0.5274, 0.1824], ["O", "4e", 0.233, 0.2086, 0.8256], ["O", "4e", 0.3207, 0.0792, 0.0205], ["O", "4e", 0.338, 0.0285, 0.2327], ["O", "4e", 0.3627, 0.6641, 0.0466], ["O", "4e", 0.4745, 0.1727, 0.6354]], "relaxed_in": "r²SCAN", "starting_structure": "a calculated one from the Materials Project"}, "values": {"host_band_gap_eV": 4.99, "stable_charges": null, "transition_levels": [{"charges": "+4/+3", "above_valence_band_eV": null, "below_conduction_band_eV": null}, {"charges": "+3/+2", "above_valence_band_eV": null, "below_conduction_band_eV": null}, {"charges": "+2/+1", "above_valence_band_eV": null, "below_conduction_band_eV": null}, {"charges": "+1/0", "above_valence_band_eV": 2.29, "below_conduction_band_eV": 2.7}], "formation_energy_with_fermi_level_at_valence_band_top_eV": {"+4": null, "+3": 2.48, "+2": 4.0, "+1": 5.77, "0": 8.06}, "formation_energy_with_fermi_level_in_mid_gap_eV": 8.06, "growth_for_these_energies": {"chemical_potentials_from_elements_at_0_K_eV": {"S": -6.26, "O": -0.05}, "in_equilibrium_with": ["I₂ gas at 1000 K and 1 bar", "solid Sm₃IO₈ (structure by analogy)", "solid Sm₂(SO₄)₃ from the Materials Project"]}, "unpaired_electrons": {"+4": null, "+3": 1, "+2": 0, "+1": 1, "0": 0}}, "ground_state": {"method": "r²SCAN", "program": "our DFT code", "energy_above_hull_meV_per_atom": 6, "magnetic_order_without_4f_moments": "none"}, "notes_on_the_results": {"notes": ["Charges from +4 to −2 were calculated, in a supercell of 104 atoms whose images lie 11.2 Å apart. There, at one mean-value k-point, away from Γ, VASP relaxed 27 defect structures with PBEsol, and then, with r²SCAN, the best at each charge that the defect held. A relaxation stops, often at its first step in the second functional, once it is predicted to gain under 4 meV more in the first or 8 meV in the second, and that gain is counted. One that runs out of steps may have up to 50 meV left. The size correction (after Kumagai and Oba) uses a static permittivity of 7.9 to 9.7 by axis. Of three sites it is on the one that is lowest at a charge of 0, by 0.52 and 0.93 eV in PBEsol. Its other charges were started only there, and on another site its levels may differ. Of the nine sites that O has, only three were calculated.", "Aligned by the mean electrostatic potential, HSE06's valence-band top lies 0.60 eV below r²SCAN's, and its conduction-band bottom 0.37 eV above r²SCAN's, whose gap is 4.03 eV with the supercell's settings. These values leave out spin–orbit coupling, which narrows the ground state's gap by 0.04 eV. The 4f electrons of Sm are held in the core, so any band edge, level or trapping that they would bring is left out. Unless it is said below, a deep level stays put while those edges move, so its depth changes by that edge's shift.", "The formation energies and levels are from single points in our DFT code with r²SCAN, at the same k-point, on the structures that VASP relaxed: the perfect cell's and the defect's at charges of +4, +3, +2, +1, 0, −1 and −2. The elements' energies are our DFT code's too, as the chemical potentials are. The structures, the spins, the orbitals that decide which states count and the relaxation that follows a capture are VASP's. So are r²SCAN's own gap and band edges above, and the energy by which the perfect crystal traps a carrier, which therefore compares only roughly with the energies here. Our DFT code holds the 4f electrons of Sm in the core too, with an f projector that was set by agreement with VASP.", "At a charge of 0, it has 3 O at 1.48 to 1.62 Å, where O had 1 I at 1.81 Å (of which 1 I is now 3.89 Å away), and lies 1.8 Å off the site, and one O atom has moved 2.5 Å towards the defect's site. At a charge of −1, with one unpaired electron and 59% of the atoms' spin on one I and one O, it has 3 O at 1.49 to 1.55 Å, where O had 1 I at 1.81 Å (of which 1 I is now 4.01 Å away), and lies 1.9 Å off the site, and one O atom has moved 2.5 Å towards the defect's site. At a charge of +1, with one unpaired electron and 46% of the atoms' spin on one I, it has 3 O at 1.48 to 1.59 Å, where O had 1 I at 1.81 Å (of which 1 I is now 3.90 Å away), and lies 1.8 Å off the site, and one O atom has moved 2.5 Å towards the defect's site. At a charge of +2, it has 3 O at 1.46 to 1.72 Å, where O had 1 I at 1.81 Å (of which 1 I is now 3.90 Å away), and lies 1.8 Å off the site, and one O atom has moved 2.7 Å towards the defect's site. At a charge of −2, it has 4 I at 2.74 to 3.22 Å and 4 O at 3.05 to 3.27 Å, where O had 3 I at 1.81 to 2.98 Å and 2 O at 2.79 to 2.89 Å, and lies 0.7 Å off the site, and one I atom has moved 1.0 Å away from the defect's site.", "By these energies the crystal can't form from I₂ and O₂ at 1000 K and 1 bar (−1.06 eV for I and −1.10 eV for O), so the growth that needs the least of those gases is taken, whether or not it is the best. The competing phases have Sm only as trivalent, so a real phase with another valence could raise the defect's least cost.", "At a charge of −1, but for the move of the conduction-band bottom to HSE06's, electrons are bound hardly more deeply than in the perfect crystal, if at all, and may lie on the host. So that charge isn't counted. Whether a charge more negative than 0 is stable isn't known, since that turns on an energy that this method can't give.", "These numbers aren't settled, and are only for information. With the Fermi level at the valence-band top, the formation energy came out at 11.38 eV at a charge of −1 and 15.81 eV at −2. Counted from the valence-band top, the runs put the level (0/−1) at 3.31 eV and the level (−1/−2) at 4.43 eV.", "The size correction reaches 2.7 eV, so the energy at a charge of +4 and +3 is less sure. By this method, the last hole at a charge of +4 is bound hardly more deeply, if at all, than one that traps itself in the perfect crystal, which gains 0.79 eV with its self-interaction avoided. So it may belong or pass to the host, and that charge may not be stable. Its structure at a charge of +4 and +3 isn't described here, and may differ by bonds that are broken or made. No charge more positive than +4 was calculated, though it may reach one, so a level may be missing, and the formation energy too high. An electron that might trap itself beside it wasn't sought. Only the nearest neighbours are listed, so longer bonds may be left out. HSE06 often makes so wide a gap too narrow, by a few tenths of an eV or, in the widest, by over 2 eV, so levels may lie further from one edge or both than is given, and one just inside the true gap may be missed. The edges' error also passes into the formation energies of charged states, and of those with a shallow or localised carrier.", "At one or more charges, the potentials at the distant atoms, on which the correction for the supercell's size is aligned, disagree among themselves. So that correction is unusually uncertain there, and the values that it's likeliest to spoil aren't given.", "With two or more holes, this defect may have a lower structure than the search found, since the atoms around it can then bond or move in more ways than were tried. So the values that this is likeliest to change aren't given, and the others are for the structures that were found.", "The remaining notes are on the crystal's structure and ground state.", "The crystal lies 6 meV per atom above another structure of this formula, one built by analogy with a form of PrI₃O₉, in space group P2_1/c too but with its atoms arranged differently."]}, "run_times": {"this_property": ["Our DFT code, r²SCAN single point (52 atoms, 18 k-points): 10 s on 16 vCPUs (AMD EPYC).", "Our DFT code, HSE06 single point with band energies (52 atoms, 8 k-points, bands at 1 k-point): 6.9 min on 32 vCPUs (Intel Xeon).", "Our DFT code, r²SCAN single point with band energies (52 atoms, 24 k-points, bands at 4 k-points): 12 s on 16 vCPUs (AMD EPYC).", "Our DFT code, r²SCAN DFPT Γ-point phonons, permittivity and Born charges with their ground state (52 atoms, 18 k-points): 83 min on 16 vCPUs (AMD EPYC).", "pydefect, finite-size charge corrections, 28 runs: 1 to 4 s each on 4 vCPUs, summing to 65 s.", "Our DFT code, r²SCAN single point, 8 runs (104 atoms, 1 k-point): from 21 s (charged cell) to 74 s on 16 vCPUs (Intel Xeon), summing to 5.1 min.", "Its runs, timed or not, include those on the perfect crystal, and any on an element, but not those behind its hull of competing phases."]}}